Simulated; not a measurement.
{"formula": "Ag3F5", "space_group": "C2/m", "property": "relaxed structure and formation energy", "method": {"name": "r²SCAN", "program": "dft", "known_error": "On oxides and halides in our tests, it missed measured formation enthalpies by 0.07 eV per atom and volumes by 1% on average. Its competing phases and elements may have used any of our builds. Put on one zero, their energies agreed within 0.13 meV per atom in nine of ten, but about one magnetic run in fifty ended in another state."}, "notes": ["A learned potential took the relaxation's first steps, and DFT finished it. No distortion of lower symmetry was looked for, except any that an order of spins or orbitals brings, so the crystal may be unstable against one.", "The hull is built from a list of measured and predicted phases of these elements, in the same method. Most of those were relaxed by a learned potential and then loosely by DFT, which in a few left the potential's cell as it was.", "In our tests the cohesive energies of 22 transition metals missed by 0.4 eV per atom on average, and a compound carries its elements' errors in proportion.", "The states at the Fermi level are averaged over about 0.1 eV.", "A label such as Ag1 counts that element's sites, in the structure's order.", "The formation energy is relative to fcc Ag and F₂ molecules.", "Our list of phases has no other structure of this formula, so none was compared.", "Without a U, r²SCAN can turn an insulating oxide or halide with moments into a metal.", "r²SCAN can give a metal moments that are too large, or that the real one lacks, and can choose the wrong order."], "caution": "Some of these results are doubtful; see the notes after them.", "values": {"formation_energy_eV_per_atom": -1.273, "energy_above_hull_meV_per_atom": 17, "cohesive_energy_eV_per_atom": 2.9, "band_gap_eV": 0.0, "states_at_fermi_level_per_eV_per_atom": 0.27, "unenhanced_sommerfeld_coefficient_mJ_per_K2_per_mol_of_atoms": 0.64, "density_g_per_cm3": 5.83, "volume_Å3_per_atom": 14.9, "magnetic_order": "ferrimagnetic", "kind_of_order_is_decided_in_this_method": false, "net_moment_μB_per_formula_unit": 1.0, "dimensions_of_bonding": 3, "is_polar": false, "nearest_neighbours_Å": {"Ag–F": 2.07}, "neighbours": {"Ag1": "6 F (4 at 2.07 and 2 at 2.52 Å) [AgF₆ octahedron, uneven bonds, angles 80 to 100°]", "Ag2": "6 F (2 at 2.31 and 4 at 2.40 Å)", "Ag3": "6 F (2 at 2.11, 2 at 2.15 and 2 at 2.57 Å)", "Ag4": "8 F (4 at 2.24 to 2.25 and 4 at 2.75 to 2.77 Å) [distorted AgF₈ cube]", "F1": "4 Ag (2 at 2.25, 1 at 2.31 and 1 at 2.52 Å)", "F2": "4 Ag (3 at 2.11 to 2.40 and 1 at 2.75 Å)", "F3": "4 Ag (2 at 2.07 to 2.15 and 2 at 2.57 to 2.77 Å, the nearest two 140° apart)"}, "shortest_distances_of_other_pairs_Å": {"Ag–Ag": 3.56}, "lowest_mixture_of_other_formulas": [{"formula": "AgF2", "space_group": "Pbca", "share_of_atoms": 0.562, "formation_energy_eV_per_atom": -1.328, "structure_is_from": "the Materials Project"}, {"formula": "Ag3F4", "space_group": "I-42d", "share_of_atoms": 0.438, "formation_energy_eV_per_atom": -1.241, "structure_is_by_analogy": true}], "energy_above_that_mixture_meV_per_atom": 17}, "structure": {"cell": {"a": 6.944, "b": 10.991, "c": 6.699, "beta": 111.17}, "sites": [["Ag", "2a", 0, 0, 0], ["Ag", "2d", 0, 0.5, 0.5], ["Ag", "4g", 0, 0.3266, 0], ["Ag", "4h", 0, 0.1618, 0.5], ["F", "4i", 0.1456, 0, 0.4042], ["F", "8j", 0.0766, 0.322, 0.3353], ["F", "8j", 0.1812, 0.134, 0.939]], "relaxed_in": "r²SCAN", "before_relaxation": {"source": "a calculated one from the Alexandria database", "space_group": "C2/m", "cell": {"a": 7.035, "b": 11.198, "c": 6.878, "beta": 110.26}, "sites": [["Ag", "2a", 0, 0, 0], ["Ag", "2d", 0, 0.5, 0.5], ["Ag", "4g", 0, 0.3278, 0], ["Ag", "4h", 0, 0.1622, 0.5], ["F", "4i", 0.1519, 0, 0.4053], ["F", "8j", 0.0673, 0.3231, 0.331], ["F", "8j", 0.1827, 0.1329, 0.9391]]}}, "notes_on_the_results": {"notes": ["Through their 6 F, Ag1 and Ag2 each share edges with 6 Ag, and corners with 6 Ag (Ag–F–Ag 106 to 140°). Through its 6 F, Ag3 shares edges with 7 Ag, and corners with 4 Ag (Ag–F–Ag 117 to 140°). Through its 8 F, Ag4 shares edges with 12 Ag.", "The relaxed crystal is itself among the listed phases, one from Alexandria.", "The magnetic order is undecided, since the lowest states are too close to rank with confidence.", "It has no gap, as the valence and conduction bands overlap, by at least 0.26 eV."]}, "run_times": {"relaxation_and_ground_state": ["The learned potential PET-MAD, first guess at the structure, which DFT may not use (16 atoms): 14 s on 4 vCPUs (AMD EPYC).", "r²SCAN single point (16 atoms, 45 k-points, spin-polarised): 3.7 min on 4 vCPUs (AMD EPYC).", "r²SCAN single point, 16 runs (spin-polarised, light settings): from 22 s (16 atoms, 84 k-points) to 6.3 min (32 atoms, 42 k-points) on 16 vCPUs (AMD EPYC), summing to 31 min.", "r²SCAN relaxation, 2 runs (spin-polarised): 30 s (16 atoms, 180 k-points, 6 steps) and 2.8 min (32 atoms, 224 k-points, 5 steps) on 16 vCPUs (AMD EPYC).", "r²SCAN single point (16 atoms, 84 k-points, light settings): 12 s on 4 vCPUs (AMD EPYC).", "r²SCAN single point, 33 runs (spin-polarised): from 8 s (16 atoms, 84 k-points, light settings) to 52 s (32 atoms, 224 k-points) on 16 vCPUs (AMD EPYC), summing to 12 min.", "r²SCAN single point with band energies, 4 runs (16 atoms, 448 k-points, spin-polarised): from 26 s (bands at 28 k-points) to 54 s (bands at 282 k-points) on 16 vCPUs (AMD EPYC), summing to 2.5 min.", "Together these used 13 vCPU-hours."]}}